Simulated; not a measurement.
{"formula": "K3Pu2O5F2", "space_group": "P-1", "property": "Bader charges", "method": {"name": "r²SCAN+U (U = 1 eV on Pu), with Bader's analysis of the density", "program": "our DFT code", "known_error": "In our tests on over 100 crystals, our DFT code's and VASP's mean charges of an element differed by 0.01 e in the median, and by about 0.3 e at most, in perchlorates, where our DFT code's match a calculation with all the electrons."}, "notes": ["Sites are numbered by element in the order of the structure's list, and are given only where an element's atoms differ by 0.05 e or more.", "A Bader charge is not an oxidation state: in a salt it's usually smaller, and in an alloy it also counts how the atoms share the space.", "Our own script averages the atoms' charges, and gives any maximum of the density on a bond between two like atoms of a non-metal or metalloid to those atoms.", "The values leave out spin–orbit coupling.", "The remaining notes are on the crystal's structure and ground state.", "With spin–orbit coupling a gap in r²SCAN+U is usually too narrow, so it needn't be nearer the real one than the gap without.", "r²SCAN+U can choose the wrong magnetic order, or give one to a crystal that really has none.", "With a U, an order of the f orbitals can distort a crystal far more than it really does."], "caution": "The crystal's structure or ground state is in some doubt; see the notes after the results.", "values": {"mean_charges_e": {"K": 0.87, "Pu": 2.55, "O": -1.21, "F": -0.82}, "charges_of_unlike_sites_e": {"Pu1": 2.61, "Pu2": 2.49, "O1": -1.2, "O2": -1.2, "O3": -1.25, "O4": -1.2, "O5": -1.2}, "mean_basin_volumes_Å3": {"K": 19.5, "Pu": 15.5, "O": 15.6, "F": 18.2}}, "structure": {"cell": {"a": 6.046, "b": 6.085, "c": 11.612, "alpha": 75.02, "beta": 89.9, "gamma": 89.82}, "sites": [["K", "2i", 0.2421, 0.0531, 0.375], ["K", "2i", 0.245, 0.4226, 0.626], ["K", "2i", 0.2491, 0.2469, 0.9995], ["Pu", "2i", 0.2504, 0.6533, 0.1925], ["Pu", "2i", 0.2513, 0.8408, 0.8112], ["O", "2i", 0.0043, 0.4032, 0.2088], ["O", "2i", 0.0072, 0.902, 0.1832], ["O", "2i", 0.2624, 0.7141, 0.001], ["O", "2i", 0.4932, 0.8997, 0.1919], ["O", "2i", 0.4939, 0.3993, 0.2179], ["F", "2i", 0.2336, 0.9913, 0.6056], ["F", "2i", 0.2374, 0.5917, 0.3966]], "relaxed_in": "r²SCAN+U (U = 1 eV on Pu)", "starting_structure": "a calculated one from the Alexandria database"}, "ground_state": {"method": "r²SCAN+U", "program": "our DFT code", "energy_above_hull_meV_per_atom": 87, "magnetic_order": "antiferromagnetic"}, "notes_on_the_results": {"notes": ["The remaining notes are on the crystal's structure and ground state.", "The crystal's relaxation began in space group I4/mmm with 12 atoms in the primitive cell, and didn't keep that symmetry.", "The ground state's moments on plutonium are the spins alone, without the orbital moments that spin–orbit coupling brings. The real moments on plutonium, and their order, may be quite different, or they may vanish."]}, "run_times": {"this_property": ["Our DFT code, r²SCAN+U single point with Bader charges (48 atoms, 48 k-points, spin-polarised): 13 min on 16 vCPUs (Intel Xeon)."]}}